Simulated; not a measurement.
{"formula": "CaTiO3", "space_group": "Pm-3m", "property": "relaxed structure and ground state", "method": {"name": "PBE", "program": "VASP 6.6.1", "in_general": "The crystal is relaxed with density functional theory in VASP, a plane-wave PAW code, using PBE, a GGA functional, with spin. DFT starts from a learned potential's guess (PET-MAD or PET-OMat) where that lies near the starting structure, and from the starting structure too where the guess goes far. A few collinear magnetic orders are tried wherever a moment survives, and the relaxation keeps the starting symmetry unless such an order lowers it. All this is at 0 K, for perfectly ordered crystals, without zero-point energy, spin–orbit coupling, a Hubbard U or long-range dispersion forces. VASP gives the energies, forces and stresses, and our own optimiser moves the atoms and the cell, with the stress corrected for the finite cutoff."}, "structure": {"cell": {"a": 3.88}, "sites": [["Ca", "1a", 0, 0, 0], ["Ti", "1b", 0.5, 0.5, 0.5], ["O", "3c", 0, 0.5, 0.5]], "relaxed_in": "PBE", "starting_structure": "a calculated one from the Materials Project", "before_relaxation": {"space_group": "Pm-3m", "cell": {"a": 3.889}, "sites": [["Ca", "1a", 0, 0, 0], ["Ti", "1b", 0.5, 0.5, 0.5], ["O", "3c", 0, 0.5, 0.5]]}}, "values": {"volume_Å3_per_atom": 11.68, "density_g_per_cm3": 3.86, "formation_energy_eV_per_atom": -3.082, "band_gap_eV": 1.88, "least_direct_gap_eV": 2.35, "magnetic_order": "none"}, "notes_on_the_results": {"notes": ["Relaxed CaTiO₃: space group Pm-3m, 5 atoms in the primitive cell, 11.68 Å³ per atom, 3.86 g/cm³", "Neighbours: Ca has 12 O at 2.74 Å [CaO₁₂ cuboctahedron]. Ti has 6 O at 1.94 Å [TiO₆ octahedron]. O has 2 Ti at 1.94 Å (180° apart) and 4 Ca at 2.74 Å. The shortest Ca–Ti distance is 3.36 Å, Ca–Ca 3.88 Å and Ti–Ti 3.88 Å.", "Formation energy: −3.082 eV per atom, from fcc Ca (space group Fm-3m), hcp Ti (space group P6_3/mmc) and O₂ molecules.", "Magnetism: no moments survive from a start with parallel spins.", "Band gap (PBE): 1.88 eV, indirect, from R to Γ. The least direct gap is 2.35 eV, at Γ."], "on_the_method": {"caveats": ["At room temperature the crystal is orthorhombic, so a measurement may be of that form and not of this one."]}}, "run_times": {"this_calculation": ["VASP, PBE single point, 2 runs (5 atoms): 11 s (5×5×5 k-mesh, spin-polarised, light settings) and 15 s (500 k-points) on 16 vCPUs.", "The learned potential PET-OMat, finite-difference Hessian to precondition DFT's relaxation (5 atoms): 8 s on 4 vCPUs (AMD EPYC).", "VASP, PBE relaxation (5 atoms, 5×5×5 k-mesh, 2 steps): 11 s on 16 vCPUs (Intel Xeon).", "VASP, PBE single point with band energies (5 atoms, 256 k-points, bands at 49 k-points): 17 s on 16 vCPUs (AMD EPYC).", "Together these used 15 vCPU-minutes."]}}